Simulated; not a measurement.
{"title": "The residual resistivity of amorphous Ir65Al35", "composition, at.%": {"Ir": 65.0, "Al": 35.0}, "series": ["The residual resistivity of amorphous Ir–Al"], "method": "The Kubo–Greenwood formula, summed by our own script on the levels and velocities of plane-wave PAW DFT in VASP 6.6.1, in r²SCAN, PBEsol and LDA, all on structures that PBEsol relaxed at 400 eV on 2×2×2 k-points. Each method has one self-consistent run on each cell, on 8 other inequivalent k-points, at 400 eV, with a Gaussian smearing of 0.1 eV and the PBE PAW datasets Al and Ir. The runs have no spin, and no moments were tried. A periodic cell conducts perfectly by itself, so each one's conductivity, as a mean over directions, was summed with an added scattering rate η of 0.1 to 0.5 eV (a Lorentzian's half width), and fitted to 1/(ρ + aη) + cη. The result is the cells' mean ρ, and the extrapolation is our own. The atoms are at rest, so it leaves out phonons, as well as grain boundaries, surfaces, spin–orbit coupling and localisation beyond the cell.", "structures found by": "Three glasses of 140 atoms in a cube were quenched on the learned potential PET-MAD-XS, which has no spin, with every mass set to 40 u. Each random packing was held at 4200 K for 4 ps, cooled to 1260 K at a fixed volume, in 20 ps, and then further at zero pressure. The learned potential PET-MAD relaxed its atoms, and PBEsol then relaxed those and its volume. That is a far faster quench than any real one, and a deposited film may be less dense, differently ordered, partly crystalline or of several phases.", "our tests": "We haven't tested the size of the glass's cell, or the speed of its quench.", "lab check": "This method missed its lab check on glasses. r²SCAN (or PBEsol, for one with moments) was off by a factor of 1.5 on average, where our limit for passing is 1.35, against the measured resistivities of 14 amorphous alloys of transition metals with Si, Al or N. It was too low for 12 of them, and sevenfold too low for the richest in Si. It also put two of Ti with Si in the wrong order, among three pairs that differ only in composition. All were of two elements, only one had N, and none had Cu, Ru, Rh, Ir, B, C, O or two transition metals.", "results": {"r²SCAN": {"the residual resistivity, in µΩ·cm": 176, "the same from each cell alone, µΩ·cm": [167, 170, 190], "the same from η of 0.2 to 0.6 eV, µΩ·cm": 173, "states at the Fermi level, per eV and atom": 0.6}, "PBEsol": {"the residual resistivity, in µΩ·cm": 169, "the same from each cell alone, µΩ·cm": [161, 164, 181], "the same from η of 0.2 to 0.6 eV, µΩ·cm": 166, "states at the Fermi level, per eV and atom": 0.65}, "LDA": {"the residual resistivity, in µΩ·cm": 166, "the same from each cell alone, µΩ·cm": [159, 162, 178], "the same from η of 0.2 to 0.6 eV, µΩ·cm": 164, "states at the Fermi level, per eV and atom": 0.66}}, "the methods' range, as % of their mean": 6, "the relaxed cells, in PBEsol": {"density, g/cm³": 15.4, "shortest and typical distance from an atom of the first element to the nearest of the second, Å": {"Al–Al": [2.54, 2.76], "Al–Ir": [2.37, 2.46], "Ir–Ir": [2.5, 2.62]}}, "the first cell": {"vectors, Å": [[12.639, 0.0, 0.0], [0.0, 12.639, 0.0], [0.0, 0.0, 12.639]], "atoms, Å": [["Al", 2.52, 9.86, 5.37], ["Al", 10.95, 9.59, 4.55], ["Al", 5.23, 12.5, 3.6], ["Al", 11.98, 5.04, 12.26], ["Al", 0.77, 10.77, 10.36], ["Al", 6.87, 1.43, 12.37], ["Al", 2.15, 6.58, 11.5], ["Al", 3.24, 2.23, 6.46], ["Al", 4.94, 10.91, 5.69], ["Al", 1.06, 8.41, 8.72], ["Al", 11.52, 11.21, 12.54], ["Al", 12.42, 8.92, 1.35], ["Al", 5.51, 4.94, 1.99], ["Al", 8.69, 5.37, 5.26], ["Al", 10.64, 6.9, 1.91], ["Al", 10.31, 7.0, 11.78], ["Al", 12.37, 5.54, 8.21], ["Al", 5.51, 2.1, 8.13], ["Al", 12.02, 0.08, 8.91], ["Al", 3.0, 11.01, 12.13], ["Al", 10.19, 0.74, 11.77], ["Al", 5.19, 2.2, 2.37], ["Al", 8.0, 6.18, 2.26], ["Al", 1.87, 0.98, 1.08], ["Al", 3.69, 8.41, 9.92], ["Al", 0.91, 12.45, 3.34], ["Al", 0.7, 2.23, 9.53], ["Al", 0.95, 5.3, 3.29], ["Al", 7.16, 7.89, 9.05], ["Al", 11.49, 10.15, 7.83], ["Al", 2.07, 4.28, 0.38], ["Al", 6.03, 5.98, 6.02], ["Al", 7.24, 1.04, 9.79], ["Al", 9.08, 1.21, 2.47], ["Al", 9.08, 0.85, 5.2], ["Al", 3.61, 12.49, 7.94], ["Al", 10.51, 7.42, 8.9], ["Al", 5.86, 11.67, 11.86], ["Al", 3.07, 6.67, 1.98], ["Al", 12.18, 3.61, 6.12], ["Al", 8.73, 11.72, 8.26], ["Al", 6.03, 8.89, 11.46], ["Al", 11.66, 9.02, 11.05], ["Al", 11.26, 2.56, 3.78], ["Al", 8.85, 9.36, 10.8], ["Al", 8.12, 5.65, 10.52], ["Al", 3.27, 5.38, 6.18], ["Al", 8.65, 9.13, 2.48], ["Al", 8.24, 9.47, 5.28], ["Ir", 9.7, 1.12, 9.28], ["Ir", 6.8, 5.04, 12.51], ["Ir", 3.12, 11.23, 3.08], ["Ir", 7.95, 7.48, 12.33], ["Ir", 1.24, 0.93, 7.52], ["Ir", 4.72, 8.32, 5.64], ["Ir", 4.28, 0.48, 0.73], ["Ir", 6.14, 3.47, 10.24], ["Ir", 9.98, 11.23, 6.06], ["Ir", 6.86, 4.6, 3.93], ["Ir", 0.73, 9.9, 3.59], ["Ir", 9.16, 9.33, 8.23], ["Ir", 10.92, 7.23, 6.35], ["Ir", 11.25, 2.69, 10.81], ["Ir", 4.52, 4.5, 8.14], ["Ir", 6.86, 12.57, 1.82], ["Ir", 0.93, 2.63, 2.69], ["Ir", 0.27, 8.88, 6.21], ["Ir", 8.39, 3.37, 8.69], ["Ir", 4.22, 5.7, 0.09], ["Ir", 9.62, 5.42, 7.7], ["Ir", 4.68, 3.4, 4.7], ["Ir", 3.93, 8.22, 12.35], ["Ir", 0.63, 6.63, 1.18], ["Ir", 7.79, 1.25, 7.28], ["Ir", 7.14, 2.01, 4.08], ["Ir", 0.6, 1.52, 5.09], ["Ir", 3.24, 4.06, 2.52], ["Ir", 11.79, 0.68, 1.55], ["Ir", 11.04, 5.17, 4.53], ["Ir", 8.51, 3.16, 11.39], ["Ir", 2.77, 12.29, 5.62], ["Ir", 2.02, 3.66, 4.87], ["Ir", 2.46, 2.14, 11.56], ["Ir", 11.62, 4.43, 2.0], ["Ir", 6.51, 10.29, 3.36], ["Ir", 0.16, 2.74, 0.2], ["Ir", 1.03, 11.25, 1.09], ["Ir", 2.49, 7.62, 6.78], ["Ir", 11.14, 10.83, 2.35], ["Ir", 10.76, 11.09, 10.13], ["Ir", 5.93, 7.46, 1.4], ["Ir", 6.93, 5.52, 8.36], ["Ir", 1.53, 3.9, 7.63], ["Ir", 4.41, 10.96, 9.94], ["Ir", 5.58, 6.5, 10.59], ["Ir", 9.48, 7.52, 4.11], ["Ir", 4.79, 7.17, 8.01], ["Ir", 9.42, 5.15, 0.51], ["Ir", 5.99, 12.09, 8.01], ["Ir", 8.29, 11.89, 11.12], ["Ir", 7.35, 3.06, 1.46], ["Ir", 12.19, 7.47, 3.92], ["Ir", 6.77, 7.54, 4.06], ["Ir", 11.22, 1.07, 6.74], ["Ir", 10.45, 5.04, 10.19], ["Ir", 0.09, 11.57, 5.87], ["Ir", 4.49, 6.09, 4.05], ["Ir", 3.83, 9.7, 7.71], ["Ir", 7.38, 10.12, 0.56], ["Ir", 10.11, 2.66, 0.77], ["Ir", 9.44, 3.16, 6.09], ["Ir", 6.87, 10.31, 9.63], ["Ir", 0.16, 0.42, 11.46], ["Ir", 3.12, 1.42, 3.63], ["Ir", 11.01, 3.24, 8.26], ["Ir", 8.85, 11.52, 3.51], ["Ir", 4.84, 1.08, 10.76], ["Ir", 6.47, 9.45, 7.19], ["Ir", 3.21, 2.28, 8.96], ["Ir", 6.76, 3.56, 6.44], ["Ir", 11.15, 0.11, 4.15], ["Ir", 4.46, 8.69, 3.16], ["Ir", 2.45, 9.1, 1.66], ["Ir", 1.45, 10.86, 7.98], ["Ir", 1.03, 4.38, 10.55], ["Ir", 3.65, 4.4, 10.58], ["Ir", 1.31, 8.92, 11.91], ["Ir", 0.7, 5.96, 5.78], ["Ir", 9.29, 11.9, 0.89], ["Ir", 4.78, 3.07, 0.0], ["Ir", 2.18, 7.63, 4.13], ["Ir", 7.26, 11.74, 5.69], ["Ir", 2.41, 6.18, 9.02], ["Ir", 4.81, 10.45, 1.19], ["Ir", 2.4, 12.6, 10.09], ["Ir", 9.26, 3.77, 3.09], ["Ir", 5.34, 1.01, 5.81], ["Ir", 8.17, 7.36, 6.62], ["Ir", 12.51, 6.88, 10.33], ["Ir", 10.04, 9.17, 0.39]]}, "run_times": ["melting and quenching, on the learned potential PET-MAD-XS, 3 runs (140 atoms): 567 to 1,133 s each on 4 vCPUs (AMD EPYC, Intel Xeon).", "relaxations with the learned potential PET-MAD, and not DFT, 3 runs (140 atoms): 20 to 32 s each on 4 vCPUs (AMD EPYC, Intel Xeon).", "PBEsol relaxation, in VASP, 7 runs (140 atoms): 217 to 3,805 s each on 32 vCPUs (AMD EPYC).", "r²SCAN single point with optical matrix elements, in VASP, 3 runs (140 atoms): 994 to 2,015 s each on 32 vCPUs (AMD EPYC, Intel Xeon).", "PBEsol single point with optical matrix elements, in VASP, 3 runs (140 atoms): 852 to 916 s each on 32 vCPUs (AMD EPYC).", "LDA single point with optical matrix elements, in VASP, 3 runs (140 atoms): 1,038 to 1,083 s each on 32 vCPUs (AMD EPYC)."]}